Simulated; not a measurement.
{"fragment": "CH3NC", "formula": "C2H3N", "face": "CoAl(110)", "about": "Part of a network of reactions for the thermal atomic layer deposition of CoAl on itself. The slab was cut from the crystal at rev-vdW-DF2's lattice (a = 2.839 Å), and is 6.2 Å thick, with its lowest 50% of atoms held and Al and Co outermost. It's the face that NiAl and RhAl have lowest in rev-vdW-DF2, and its surface energy is 5% above that of CoAl's own lowest, (210), at the middle of the film's range of chemical potentials. In rev-vdW-DF2's tests of this slab with Cl, CO and an adatom, a finer k-mesh than the energies' moved an energy of adsorption by up to 0.02 eV (0.8%), a wider cell (where the site was the same) by 0.006 eV (0.3%), and more held layers by 0.04 eV (1.9%), where the percentages are of those energies' mean size. The clean slab has no moment in rev-vdW-DF2, but r²SCAN+rVV10 has a magnetic state that is 41 meV an atom lower, which isn't used.", "method": "Plane-wave PAW DFT. rev-vdW-DF2 made the structures and vibrations, from starts that learned potentials proposed, and r²SCAN+rVV10, optB88-vdW and RPBE are single points on those structures. optB88-vdW is close kin to rev-vdW-DF2, so their agreement shows little, and RPBE has no dispersion, so it binds large fragments too weakly. A star marks what is adsorbed. Each fragment is alone in its cell on a clean face, where a film that grows is crowded and rough. Energies are electronic, with no zero-point energy unless they say so. The slab is Al32Co32, with its lowest 32 atoms held, in a cell of 0.91 nm² by 25 Å, with a dipole correction. Its k-mesh is 2×2 shifted for structures and 3×3 shifted for energies, which are extrapolated from a Gaussian smearing of 0.2 eV. Each energy had a search for lower electronic states. rev-vdW-DF2's also tested for a magnet, and the other methods have spin only where it found one. Free molecules and solids were relaxed in rev-vdW-DF2 too, in cells and meshes of their own, and each method has one cutoff for them and the slab. Atoms count as bonded within 1.22 times the sum of their covalent radii plus 0.1 Å, and hollows of different stacking aren't told apart. Wavenumbers are with the slab held still, so by the reduced mass the stretch of a bond to one of its atoms is too low, by up to about half where that atom is much the lighter.", "search": "The learned potential PET-MAD relaxed 112 starts, which were made by docking it at random sites. It then tried 64 changes to the lowest. Another learned potential relaxed 144 more starts. DFT relaxed 5 of the proposed structures.", "known_errors": ["Against 9 binding energies of H, O and small molecules on Ru, Rh and Ir, derived from measurements, the mean absolute error was 0.33 eV (29% of the mean size) in rev-vdW-DF2, 0.49 (43%) in r²SCAN+rVV10, 0.33 (29%) in optB88-vdW and 0.29 (25%) in RPBE. In rev-vdW-DF2, all of them were too strong. RPBE's error is mostly that of NH₃ and two alkanes, which it binds too weakly or not at all. In rev-vdW-DF2, 7 differences between them of over 0.2 eV (0.61 on average) were 25% off, and 100% had the right sign. So rev-vdW-DF2 missed our pass mark (0.2 eV and 25%, with differences under 50% off and 85% right in sign). Trends between faces are barely tested. No measured case had a halogen, a precursor or a large ligand, or was on Mo or a compound.", "A random 75 early fragments were searched again, about three times as hard and from another seed. In rev-vdW-DF2 that found a state over 0.1 eV lower (3% of a mean formation energy) in 6 of them, by at most 0.8 eV. The larger ones among them had had about 50 to 65 starts on PET-MAD, where later ones have 112."], "formation_energy_eV": {"reaction": "2 CH4(g) + NH3(g) → CH3NC* + 4 H2(g)", "rev-vdW-DF2": 1.95, "r²SCAN+rVV10": 2.13, "optB88-vdW": 1.96, "RPBE": 2.86, "range": "0.91 eV, 41% of their mean size (0.18 eV without RPBE)", "signs": "agree"}, "in_rev-vdW-DF2": {"bonded": "C to 2 Al and 2 Co; N to 1 Co", "bonds_to_the_slab_Å": {"C1–Co(s)": [1.77, 2.09], "C1–Al(s)": [2.52, 2.52], "N2–Co(s)": [2.03]}, "own_bonds_Å": {"C1–N2": 1.25, "N2–C3": 1.44, "C3–H4": 1.1, "C3–H5": 1.1, "C3–H6": 1.1}, "bader_charge_e": -0.65, "bader_charges_e": {"C1": 0.15, "N2": -1.31, "C3": 0.39, "H4": 0.04, "H5": 0.04, "H6": 0.04}, "work_function_eV": {"clean": 5.0, "with_it": 4.18}, "d_band_centre_of_the_bonded_atoms_when_clean_eV": -0.72, "largest_move_of_a_slab_atom_Å": 0.15, "wavenumbers_cm-1": "44 91 118 139 287 300 306 517 964 1090 1097 1382 1418 1437 1712 2931 2991 3019", "poses_and_their_eV_above_it_on_the_structures_mesh": [["C to 2 Al and 2 Co; N to 1 Co", 0.0], ["C to 2 Al and 2 Co; N to 1 Al and 1 Co", 0.11], ["C to 1 Co", 0.13]], "structure_Å": "C1 0.00 0.00 1.28; N2 -0.63 -0.88 1.91; C3 -0.91 -1.29 3.25; H4 -0.47 -0.58 3.97; H5 -2.00 -1.33 3.40; H6 -0.51 -2.30 3.43; Al(s) 1.62 -1.37 -0.08; Al(s) -1.83 1.07 -0.08; Co(s) -0.93 -1.33 -0.05; Co(s) 0.65 0.92 -0.09"}, "run_times": ["a search for a fragment's poses with the learned potential PET-MAD (70 atoms): 510 s on 16 vCPUs (AMD EPYC).", "relaxations with a learned potential, and not DFT (70 atoms): 24 s on one shared H100.", "rev-vdW-DF2 relaxation of a slab, 6 runs (64 to 70 atoms): 17 to 296 s each on 16 vCPUs (AMD EPYC).", "rev-vdW-DF2 single point on a slab, with a search for lower electronic states, 3 runs (64 to 70 atoms): 11 to 223 s each on 16 vCPUs (AMD EPYC).", "r²SCAN+rVV10 single point on a slab, with a search for lower electronic states, 2 runs (64 to 70 atoms): 66 to 168 s each on 16 vCPUs (AMD EPYC).", "optB88-vdW single point on a slab, with a search for lower electronic states, 2 runs (64 to 70 atoms): 23 to 55 s each on 16 vCPUs (AMD EPYC).", "RPBE single point on a slab, with a search for lower electronic states, 2 runs (64 to 70 atoms): 18 to 43 s each on 16 vCPUs (AMD EPYC).", "rev-vdW-DF2 force constants of an adsorbate by finite differences in the DFT code (70 atoms): 619 s on 16 vCPUs (AMD EPYC)."]}